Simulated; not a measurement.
{"formula": "Sr3FeGe2O9", "space_group": "P-3m1", "property": "relaxed structure and formation energy", "method": {"name": "r²SCAN+U (U = 2.5 eV on Fe)", "program": "dft", "known_error": "On oxides and halides with a U in our tests, it missed measured formation enthalpies by 0.03 eV per atom and volumes by 1% on average. Its competing phases and elements may have used any of our builds. Put on one zero, their energies agreed within 0.13 meV per atom in nine of ten, but about one magnetic run in fifty ended in another state."}, "notes": ["A learned potential took the relaxation's first steps, and DFT finished it. No distortion of lower symmetry was looked for, except any that an order of spins or orbitals brings, so the crystal may be unstable against one.", "The hull is built from a list of measured and predicted phases of these elements, in the same method. Most of those were relaxed by a learned potential and then loosely by DFT, which in a few left the potential's cell as it was.", "The energies of the metals with a U, and of O₂, F₂ and Cl₂, each have a shift that is fitted to measured formation enthalpies.", "The states at the Fermi level are averaged over about 0.1 eV.", "A label such as Sr1 counts that element's sites, in the structure's order.", "The formation energy is relative to fcc Sr (ferromagnetic in r²SCAN, unlike the real metal; the moments lower that metal by about 8 meV per Sr atom), Fe's fitted energy, diamond Ge and O₂'s fitted energy.", "Our list of phases has no other structure of this formula, so none was compared.", "r²SCAN+U can choose the wrong magnetic order, or give one to a crystal that really has none."], "caution": "Some of these results are doubtful; see the notes after them.", "structure": {"cell": {"a": 5.41, "c": 6.653}, "sites": [["Sr", "1a", 0, 0, 0], ["Sr", "2d", "1/3", "2/3", 0.3365], ["Fe", "1b", 0, 0, 0.5], ["Ge", "2d", "1/3", "2/3", 0.8369], ["O", "3e", 0.5, 0, 0], ["O", "6i", 0.1699, 0.8301, 0.6697]], "relaxed_in": "r²SCAN+U (U = 2.5 eV on Fe)", "before_relaxation": {"source": "a calculated one from the Alexandria database", "space_group": "P-3m1", "cell": {"a": 5.523, "c": 6.77}, "sites": [["Sr", "1a", 0, 0, 0], ["Sr", "2d", "1/3", "2/3", 0.3335], ["Fe", "1b", 0, 0, 0.5], ["Ge", "2d", "1/3", "2/3", 0.8313], ["O", "3e", 0.5, 0, 0], ["O", "6i", 0.171, 0.829, 0.674]]}}, "values": {"formation_energy_eV_per_atom": -2.413, "energy_above_hull_meV_per_atom": 73, "band_gap_eV": 0.0, "states_at_fermi_level_per_eV_per_atom": 0.19, "unenhanced_sommerfeld_coefficient_mJ_per_K2_per_mol_of_atoms": 0.45, "density_g_per_cm3": 5.99, "volume_Å3_per_atom": 11.24, "magnetic_order": "ferromagnetic", "kind_of_order_is_decided_in_this_method": true, "net_moment_μB_per_formula_unit": 4.12, "dimensions_of_bonding": 3, "is_polar": false, "nearest_neighbours_Å": {"Ge–O": 1.89, "Fe–O": 1.95, "Sr–O": 2.69}, "neighbours": {"Sr1": "12 O (6 at 2.70 and 6 at 2.71 Å) [SrO₁₂ cuboctahedron]", "Sr2": "12 O (3 at 2.69, 6 at 2.71 and 3 at 2.73 Å) [SrO₁₂ cuboctahedron]", "Fe": "6 O at 1.95 Å [FeO₆ octahedron]", "Ge": "6 O (3 at 1.89 and 3 at 1.90 Å) [GeO₆ octahedron]", "O1": "2 Ge at 1.90 Å (180° apart) and 4 Sr (2 at 2.70 and 2 at 2.73 Å)", "O2": "1 Ge at 1.89 Å, 1 Fe at 1.95 Å (Ge–O–Fe 179°) and 4 Sr (1 at 2.69 and 3 at 2.71 Å)"}, "shortest_distances_of_other_pairs_Å": {"Sr–Ge": 3.31, "Sr–Fe": 3.31, "Ge–Ge": 3.8, "Sr–Sr": 3.81, "Fe–Ge": 3.84}, "lowest_mixture_of_other_formulas": [{"formula": "SrGeO3", "space_group": "P-1", "share_of_atoms": 0.667, "formation_energy_eV_per_atom": -2.61, "structure_is_from": "the Materials Project"}, {"formula": "SrFeO3", "space_group": "Pm-3m", "share_of_atoms": 0.333, "formation_energy_eV_per_atom": -2.236, "structure_is_from": "the Materials Project"}], "energy_above_that_mixture_meV_per_atom": 73}, "notes_on_the_results": {"notes": ["Through its 12 O, Sr1 shares faces with 6 Sr, 2 Fe and 6 Ge, and corners with 12 Sr. Through its 12 O, Sr2 shares faces with 6 Sr, 3 Fe and 5 Ge, and corners with 12 Sr. Through its 6 O, Fe shares faces with 8 Sr, and corners with 6 Ge. Through its 6 O, Ge shares faces with 8 Sr, and corners with 3 Fe and 3 Ge (Ge–O–Ge 180°).", "Occupations of the d shells' natural orbitals, out of 1 for each spin, with U = 2.5 eV on Fe: Fe, majority 1.00 × 3, 0.90 × 2 and minority 0.27 × 2, 0.15 × 3.", "The electrons with a U may settle in several states, and this is the lowest that a search found in this cell.", "Its Fermi level lies about 0.4 eV below a gap of about 1.7 eV, with 1 hole between them for every 15 atoms.", "The crystal comes out as a metal with its U, which suits insulators: a U favours moments, and an order of charges or orbitals that would open a gap can be missed."]}, "run_times": {"relaxation_and_ground_state": ["The learned potential PET-OMat, first guess at the structure, which DFT may not use (15 atoms): 8 s on 4 vCPUs (Intel Xeon).", "r²SCAN+U single point, 9 runs (15 atoms): from 7 s (36 k-points, spin-polarised, light settings) to 21 s (240 k-points, spin-polarised, light settings) on 4 vCPUs, summing to 1.8 min.", "r²SCAN+U single point, 8 runs (spin-polarised): from 7 s (15 atoms, 135 k-points, light settings) to 36 s (60 atoms, 60 k-points, light settings) on 16 vCPUs (AMD EPYC), summing to 2.1 min.", "r²SCAN+U search for the lowest filling of the orbitals, 2 runs (15 atoms, 18 k-points, spin-polarised, light settings): 8 to 9 s each on 4 vCPUs.", "r²SCAN+U relaxation, 2 runs (spin-polarised): 20 s (15 atoms, 288 k-points, 8 steps) and 21 s (30 atoms, 144 k-points, 3 steps) on 16 vCPUs (AMD EPYC).", "r²SCAN+U single point with band energies, 2 runs (15 atoms, 486 k-points, spin-polarised): 12 s (bands at 6 k-points) and 28 s (bands at 131 k-points) on 16 vCPUs (AMD EPYC).", "Together these used 64 vCPU-minutes."]}}